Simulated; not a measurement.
{"formula": "La6YAg2", "space_group": "C2/m", "property": "electric field gradients and quadrupole couplings", "method": {"name": "r²SCAN", "program": "dft", "known_error": "In our tests on 74 crystals, none a known magnet or with a U, 83 quadrupole couplings lay typically 10% from the measured ones, but small ones can be far off, and in four salts with nearly degenerate d orbitals Fe's Mössbauer splittings were mostly 1.6 to 3 times too large."}, "notes": ["The gradients are for atoms at rest. Vzz is the tensor's principal value of largest size. A coupling is the size of eQVzz/h, for the isotope's tabulated quadrupole moment Q (Stone, IAEA, INDC(NDS)-0833, 2021). A site's number counts its element's sites in the structure's order."], "caution": "Some of these results are doubtful; see the notes after them.", "values": {"sites": {"La1": {"Vzz_1e21_V_per_m2": -10.6, "asymmetry": 0.95, "Vzz_axis": "at 38° to its shortest bond (to Ag)", "isotope": "139La", "quadrupole_coupling_size_MHz": 52.6, "highest_NQR_line_MHz": 10.2}, "La2": {"Vzz_1e21_V_per_m2": 7.09, "asymmetry": 0.25, "Vzz_axis": "at 35° to its shortest bond (to La)", "isotope": "139La", "quadrupole_coupling_size_MHz": 35.3, "highest_NQR_line_MHz": 7.52}, "La3": {"Vzz_1e21_V_per_m2": -12.5, "asymmetry": 0.95, "Vzz_axis": "at 36° to its shortest bond (to Ag)", "isotope": "139La", "quadrupole_coupling_size_MHz": 62.2, "highest_NQR_line_MHz": 12.0}, "Y": {"Vzz_1e21_V_per_m2": 3.16, "asymmetry": 0.55}, "Ag": {"Vzz_1e21_V_per_m2": 3.84, "asymmetry": 0.92}}}, "structure": {"cell": {"a": 13.169, "b": 3.796, "c": 12.364, "beta": 107.73}, "sites": [["La", "4i", 0.0307, 0, 0.3285], ["La", "4i", 0.3078, 0, 0.4038], ["La", "4i", 0.3116, 0, 0.1255], ["Y", "2a", 0, 0, 0], ["Ag", "4i", 0.3662, 0, 0.8202]], "relaxed_in": "r²SCAN", "starting_structure": "a calculated one from the Alexandria database"}, "ground_state": {"method": "r²SCAN", "program": "dft", "energy_above_hull_meV_per_atom": 7, "magnetic_order": "ferrimagnetic", "kind_of_order_is_decided_in_this_method": false}, "notes_on_the_results": {"notes": ["The run for the nuclei lost most of the crystal's weak moments, so its values aren't those of the magnetic state.", "At Y and Ag, a coarser mesh of k-points may change the gradient by up to a quarter, or by 0.04 × 10²¹ V/m² where it is small.", "Where the asymmetry is near 1, Vzz's sign and axis say little.", "The remaining notes are on the crystal's structure and ground state.", "The magnetic order is undecided, since the lowest states are too close to rank with confidence. DFT often gives a metal weak moments that the real one lacks, so this one's may not be real."]}, "run_times": {"this_property": ["r²SCAN single point with electric field gradients, 2 runs (9 atoms, spin-polarised): 3.4 min (756 k-points) and 7.8 min (1,715 k-points) on 16 vCPUs (AMD EPYC)."]}}